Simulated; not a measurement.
{"formula": "Y2IrZn", "space_group": "Fm-3m", "property": "Bader charges", "method": {"name": "r²SCAN, with Bader's analysis of the density", "program": "our DFT code", "known_error": "In our tests on over 100 crystals, our DFT code's and VASP's mean charges of an element differed by 0.01 e in the median, and by about 0.3 e at most, in perchlorates, where our DFT code's match a calculation with all the electrons."}, "notes": ["A Bader charge is not an oxidation state: in a salt it's usually smaller, and in an alloy it also counts how the atoms share the space.", "Our own script averages the atoms' charges, and gives any maximum of the density on a bond between two like atoms of a non-metal or metalloid to those atoms.", "Electrons between the atoms, as in an electride, count as an atom's unless the density has a maximum there.", "The values leave out spin–orbit coupling."], "values": {"mean_charges_e": {"Y": 1.6, "Ir": -2.38, "Zn": -0.83}, "mean_basin_volumes_Å3": {"Y": 15.2, "Ir": 32.0, "Zn": 21.3}}, "structure": {"cell": {"a": 6.944}, "sites": [["Y", "8c", 0.25, 0.25, 0.25], ["Ir", "4a", 0, 0, 0], ["Zn", "4b", 0.5, 0.5, 0.5]], "relaxed_in": "r²SCAN", "starting_structure": "a calculated one from the Materials Project"}, "ground_state": {"method": "r²SCAN", "program": "our DFT code", "energy_above_hull_meV_per_atom": 40, "magnetic_order": "none"}, "notes_on_the_results": {"notes": ["The remaining notes are on the crystal's structure and ground state.", "Another structure of this formula, one from Alexandria in space group P2_1/m, lies 31 meV per atom below the crystal."]}, "run_times": {"this_property": ["Our DFT code, r²SCAN single point with Bader charges (4 atoms, 14×14×14 k-mesh): 8 s on 4 vCPUs (AMD EPYC)."]}}